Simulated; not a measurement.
{"formula": "W5Ge3", "space_group": "I4/mcm", "property": "surface energy and work function", "of": {"face": "(1 0 1)", "termination": "W, with Ge at 0.42 Å beneath it as cut"}, "method": {"name": "r²SCAN on a slab", "program": "dft", "known_error": "In our r²SCAN tests, work functions were 0.2 eV too low on average and up to 0.7 (37 faces of 16 crystals), and five elements' mean surface energies within 21% of measurement; compounds' are untested."}, "notes": ["The surface stress is rough: in our test on one face of a metal, it went from 0.8 to 1.9 N/m with the mesh and the thickness.", "The cut breaks 29.5 W–Ge (2.60 to 2.85 Å), 27.7 W–W (2.51 to 3.36 Å) and 1.8 Ge–Ge (2.51 Å) bonds per nm², for the two new faces together.", "The slab is bare and stoichiometric. A learned potential (PET-OMat) chose its cut and starting positions, from which r²SCAN relaxed it. A reconstruction may have been missed, and no other thickness was tried.", "The values leave out spin–orbit coupling."], "caution": "The crystal's structure or ground state is in some doubt; see the notes after the results.", "structure": {"cell": {"a": 9.822, "c": 5.012}, "sites": [["W", "4b", 0, 0.5, 0.25], ["W", "16k", 0.075, 0.2303, 0], ["Ge", "4a", 0, 0, 0.25], ["Ge", "8h", 0.1695, 0.6695, 0]], "relaxed_in": "r²SCAN", "starting_structure": "a calculated one from the Materials Project", "slab": {"atoms": 48, "thickness_A": 13.4, "surface_cell": {"a": 7.38, "b": 7.38, "gamma": 83.4}}}, "values": {"surface_energy_J_per_m2": 1.56, "work_function_eV": 4.57, "tensile_surface_stress_averaged_over_directions_N_per_m": 3.9, "outer_atoms_move_out_from_slab_middle_A": {"W": -0.54}}, "ground_state": {"method": "r²SCAN", "program": "dft", "energy_above_hull_meV_per_atom": 225, "magnetic_order": "none"}, "notes_on_the_results": {"notes": ["The remaining notes are on the crystal's structure and ground state.", "Learned potentials relaxed some other structures of this formula and put them higher, and DFT didn't calculate them, so one may still be lower."]}, "run_times": {"this_property": ["The learned potential PET-OMat, first guess at the structure, which DFT may not use (16 atoms): 8 s on 4 vCPUs (Intel Xeon).", "The learned potential PET-OMat, screening and relaxations of candidate slabs, 3 runs (at most 112 atoms): from 71 s (1 face) to 3.8 min (12 faces) on 16 vCPUs, summing to 6.6 min.", "r²SCAN relaxation in a fixed cell, 4 runs (cell with vacuum): from 62 s (32 atoms, 64 k-points, 8 steps) to 2.3 min (64 atoms, 20 k-points, 7 steps) on 16 vCPUs (AMD EPYC), summing to 6.2 min.", "r²SCAN single point, 8 runs: from 37 s (16 atoms, 960 k-points) to 2.5 min (32 atoms, 480 k-points) on 16 vCPUs, summing to 11 min.", "Together these used 6.4 vCPU-hours.", "These runs were for 4 cuts of its faces together."]}}